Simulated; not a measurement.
{"formula": "CuCrO2", "space_group": "R-3m", "property": "relaxed structure and ground state", "method": {"name": "AM05", "program": "VASP 6.6.1", "in_general": "The crystal is relaxed with density functional theory in VASP, a plane-wave PAW code, using AM05, a GGA functional, with spin. DFT starts from a learned potential's guess (PET-MAD or PET-OMat) where that lies near the starting structure, and from the starting structure too where the guess goes far. A few collinear magnetic orders are tried wherever a moment survives, and the relaxation keeps the starting symmetry unless such an order lowers it. All this is at 0 K, for perfectly ordered crystals, without zero-point energy, spin–orbit coupling, a Hubbard U or long-range dispersion forces. VASP gives the energies, forces and stresses, and our own optimiser moves the atoms and the cell, with the stress corrected for the finite cutoff."}, "structure": {"cell": {"a": 2.898, "c": 17.284}, "sites": [["Cu", "3a", 0, 0, 0], ["Cr", "3b", 0, 0, 0.5], ["O", "6c", 0, 0, 0.1064]], "relaxed_in": "AM05", "starting_structure": "a measured one from the Crystallography Open Database", "before_relaxation": {"space_group": "R-3m", "cell": {"a": 2.973, "c": 17.1}, "sites": [["Cu", "3a", 0, 0, 0], ["Cr", "3b", 0, 0, 0.5], ["O", "6c", 0, 0, 0.1079]]}}, "values": {"volume_Å3_per_atom": 10.48, "density_g_per_cm3": 5.85, "band_gap_eV": 1.16, "least_direct_gap_eV": 1.35, "magnetic_order": "antiferromagnetic", "net_spin_moment_μB_per_formula_unit": 0.0, "largest_atomic_spin_moment_μB": 2.24}, "measured": ["Measured at an unlisted temperature: a = 2.973 Å and c = 17.100 Å (Zeitschrift für Kristallographie 211, 482, 1996; COD 8104066). The relaxed volume is 4.0% smaller. In the measured cell, the relaxed fractional coordinates put every atom within 0.03 Å of its measured place."], "notes_on_the_results": {"notes": ["Relaxed CuCrO₂: space group R-3m, 4 atoms in the primitive cell, 10.48 Å³ per atom, 5.85 g/cm³", "Neighbours: Cu has 2 O at 1.84 Å (180° apart) and 6 Cu at 2.90 Å. Cr has 6 O at 1.97 Å [CrO₆ octahedron, angles 85 to 95°]. O has 1 Cu at 1.84 Å and 3 Cr at 1.97 Å. The shortest Cr–Cr distance is 2.90 Å and Cu–Cr 3.33 Å.", "Elemental O couldn't be calculated in AM05, so there is no formation energy.", "Magnetism: antiferromagnetic, with no net moment. Spins are opposed in 2/3 of the Cr–Cr pairs at 2.90 Å. The spins form (110) layers 1.4 Å apart, two up and two down. The moments within atomic spheres, whose radii are about 0.4 of each atom's shortest bond and so grow with it, are Cr ±2.24 μB.", "This is the lowest state found from ten collinear starts. On the structure relaxed from parallel spins, rougher runs with fewer k-points give the states these energies in meV per Cr, by the share of Cr–Cr pairs that are opposed: this order (2/3 at 2.97 Å, 1/3 at 5.14 Å, 1/3 at 5.90 Å and 2/3 at 5.94 Å), −27; 2/3 at 2.97 Å, 1/3 at 5.14 Å, half at 5.90 Å and 2/3 at 5.94 Å, −27; 2/3 at 2.97 Å, 1/3 at 5.14 Å, 2/3 at 5.90 Å and 2/3 at 5.94 Å, −26; 2/3 at 2.97 Å, 2/3 at 5.14 Å, half at 5.90 Å and none at 5.94 Å, −23; parallel, 0. With each relaxed and with the full k-points, this state lies 64 meV per Cr below parallel spins. The list leaves out further states, from −23 up.", "This order strains the crystal by up to 1.0% and shifts atoms by up to 0.05 Å, which is averaged out in the structure above.", "Band gap (AM05): 1.16 eV, indirect. The least direct gap is 1.35 eV. That is in the zone of the magnetic cell, which is 4 times as large as the crystal's primitive cell and folds its bands."]}, "run_times": {"this_calculation": ["VASP, AM05 single point, 9 runs: from 13 s (4 atoms, 108 k-points, spin-polarised, light settings) to 2.9 min (8 atoms, 512 k-points, spin-polarised) on 16 vCPUs, summing to 6.8 min.", "VASP, AM05 single point, 8 runs (16 atoms, spin-polarised): from 47 s (64 k-points, light settings) to 5.5 min (256 k-points) on 32 vCPUs, summing to 16 min.", "The learned potential PET-OMat, finite-difference Hessian to precondition DFT's relaxation, 6 runs: from 8 s (4 atoms) to 11 s (16 atoms) on 4 vCPUs, summing to 55 s.", "VASP, AM05 relaxation, 3 runs (spin-polarised): from 60 s (4 atoms, 256 k-points, 4 steps) to 6.1 min (8 atoms, 512 k-points, 3 steps) on 16 vCPUs, summing to 9.2 min.", "VASP, AM05 relaxation, 3 runs (16 atoms, spin-polarised, 6 steps): from 4.2 min (24 k-points) to 7.0 min (36 k-points) on 32 vCPUs (AMD EPYC), summing to 17 min.", "VASP, AM05 single point with band energies (16 atoms, 256 k-points, bands at 152 k-points, spin-polarised): 8.8 min on 32 vCPUs (Intel Xeon).", "Together these used 27 vCPU-hours."]}}